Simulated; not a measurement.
{"formula": "PdGeO4", "space_group": "C2/m", "property": "point defect", "of": {"defect": "interstitial H"}, "method": {"name": "r²SCAN+rVV10 supercell at one k-point, searched from several starting structures in PBEsol, corrected for its size, and set against HSE06's band edges", "program": "VASP 6.6.1, with our DFT code for the band edges and the permittivity, and pydefect 0.10.1 for the correction"}, "notes": ["Charges from +1 to −3 were calculated, in a supercell of 72 atoms whose images lie 9.9 Å apart. There, at one mean-value k-point, away from Γ, VASP relaxed 21 defect structures with PBEsol, and then, with r²SCAN+rVV10, the best at each charge that the defect held. A relaxation stops, often at its first step in the second functional, once it is predicted to gain under 4 meV more in the first or 8 meV in the second, and that gain is counted. One that runs out of steps may have up to 50 meV left. The size correction (after Kumagai and Oba) uses a static permittivity of 3.7 to 14.9 by axis.", "Only its likeliest places were calculated, so a lower one may have been missed. Only the nearest neighbours are listed, so longer bonds may be left out. In such a compound of Pd, HSE06's gap may be too wide as well as too narrow, and the levels' depths err with it. The edges' error also passes into the formation energies of charged states, and of those with a shallow or localised carrier.", "The remaining notes are on the crystal's structure and ground state.", "In our tests on compounds of Rh, Ir, Pd, Pt or Au with oxygen or a halogen, the gap in r²SCAN+rVV10 was typically 30 to 50% narrower than HSE06's, which may itself be too wide."], "caution": "Some of these results are doubtful; see the notes after them.", "values": {"host_band_gap_eV": 3.11, "stable_charges": [1, 0], "further_charges_may_be_stable": true, "transition_levels": [{"charges": "+1/0", "above_valence_band_eV": 2.15, "below_conduction_band_eV": 0.96, "kind": "electron localised at the defect"}], "formation_energy_with_fermi_level_at_valence_band_top_eV": {"+1": -1.65, "0": 0.5}, "formation_energy_with_fermi_level_in_mid_gap_eV": -0.09, "growth_for_these_energies": {"chemical_potentials_from_elements_at_0_K_eV": {"H": -1.47}, "in_equilibrium_with": ["the phases into which the crystal would decompose, in its place", "solid PdO₂ (structure by analogy)", "solid H₂O from the Materials Project", "solid Pd₂O₃ from OQMD"]}, "unpaired_electrons": {"+1": 0, "0": 1}, "capture_of_a_carrier": {"charge_before": 0, "captures": "hole", "zero_phonon_line_eV": 2.15, "relaxation_energy_eV": 0.75, "mean_phonon_energy_meV": 62, "huang_rhys_factor": 12.1, "classical_barrier_to_nonradiative_capture_eV": 0.66, "emission_peak_if_radiative_eV": 1.4, "emission_width_at_300_K_eV": 0.56}}, "structure": {"cell": {"a": 8.943, "b": 2.937, "c": 5.132, "beta": 101}, "sites": [["Pd", "2a", 0, 0, 0], ["Ge", "2d", 0, 0.5, 0.5], ["O", "4i", 0.1097, 0, 0.3792], ["O", "4i", 0.3891, 0, 0.1441]], "relaxed_in": "r²SCAN+rVV10", "starting_structure": "a calculated one from the Alexandria database"}, "ground_state": {"method": "r²SCAN+rVV10", "program": "our DFT code", "energy_above_hull_meV_per_atom": 95, "magnetic_order": "none"}, "notes_on_the_results": {"notes": ["Aligned by the mean electrostatic potential, HSE06's valence-band top lies 0.95 eV below r²SCAN+rVV10's, and its conduction-band bottom 0.36 eV above r²SCAN+rVV10's, whose gap is 1.79 eV with the supercell's settings. Unless it is said below, a deep level stays put while those edges move, so its depth changes by that edge's shift.", "At the level (+1/0) the electron is localised on a single Pd (one with 6 O neighbours). Its energy is taken from the orbital that it fills, in the distorted cell with that orbital empty, since r²SCAN would spread it out, and moves with the conduction-band bottom from r²SCAN to HSE06. It isn't known whether the defect can turn negative, since no starting structure put a second electron into the first one's distortion.", "At a charge of +1, it has 1 O at 0.99 Å. At a charge of 0 the defect has the localised electron. 48% of its orbital is on one Pd, with 26% in all on two O nearby. The Pd's 6 bonds to O, of 1.96 to 2.05 Å, lengthen by between 0.01 and 0.19 Å. Farther out, one H at 2.66 Å moves most, by 0.37 Å.", "By these energies the crystal can't form from O₂ at 1000 K and 1 bar (−1.10 eV for O), so, of the growths that its competing phases allow, the one that needs the least of that gas is taken, whether or not it is the best. These energies put the crystal 95 meV per atom above its competing phases of other formulas, so it is taken as level with them, which narrows the chemical potentials' range or fixes them. From H₂ gas at 1000 K and 1 bar, whatever else that would form, H⁺ costs −2.40 eV with the Fermi level at the valence-band top.", "At a charge of 0 the defect can capture a hole from the valence-band top, which frees 2.15 eV. The atoms then move, by 1.4 amu^½ Å in mass-weighted distance, and give 0.75 eV to phonons, so the emission peaks at 1.40 eV. Of that relaxation, 0.19 eV is the correction for the cell's size, mostly for the ions' polarisation beyond it. The motion and its forces are only those within the cell. By the forces that set off that motion, the phonons' mean energy is 62 meV, and so the Huang–Rhys factor is 12. That makes the band 0.51 eV wide at half its height in the cold, and 0.56 eV at 300 K. The two states' parabolas cross 0.66 eV up, which is the classical barrier to capture without light. Any error in HSE06's gap passes into these energies. Stiff modes rule the phonons' mean energy, so the Huang–Rhys factor is a lower bound. In our tests in GaN, this method's emission peaks were 0.15 to 0.9 eV too low.", "These further numbers aren't settled. A state at a charge of −2 isn't counted, since this method can't put a further, loosely held electron on the same footing as the trapped first one. If it is counted, then by r²SCAN+rVV10's own states, at +1, 0, −1 and −2, without the trapped one, (0/−2) lies 0.03 eV below the conduction-band bottom. A carrier in a wide orbital is counted from its band edge there, and moves with it from r²SCAN to HSE06. The energy of so spread an electron depends on the cell. At its one k-point, the perfect crystal's lowest empty level lies 0.27 eV above the conduction-band bottom.", "By this method an electron also traps itself in the perfect crystal, by 0.22 eV, so no more than the rest of its depth binds it to the defect.", "Steam and hydrogen's other gaseous compounds are counted only as solids at 0 K, so in a crystal that hydrogen reduces easily the true formation energy is higher. With the Fermi level less than 1.65 eV above the valence-band top its energy is below zero, so it would form until it had pushed the Fermi level back. No growth is in equilibrium with so unstable a crystal. Its own atoms' chemical potentials are on average 0.09 eV higher than those that are used, and one element's may be many times that, which would shift the formation energies, but not the levels."], "on_the_method": {"known_error": "This sort of defect wasn't checked systematically, but donors' levels deeper than 0.1 eV were 0.4 eV from measured ones on average, and anion vacancies' 0.6 eV; formation energies were 0.5 eV off for Schottky and Frenkel pairs, nearly all in halides, and a like calculation of neutral oxygen vacancies was 0.8 eV off."}}, "run_times": {"this_property": ["Our DFT code, r²SCAN single point, 2 runs (6 atoms): 5 s (128 k-points) and 9 s (648 k-points) on 4 vCPUs (AMD EPYC).", "Our DFT code, r²SCAN single point with band energies, 3 runs (6 atoms, 128 k-points): from 6 s (bands at 45 k-points) to 8 s (bands at 235 k-points) on 4 vCPUs (AMD EPYC), summing to 20 s.", "Our DFT code, HSE06 single point with band energies (6 atoms, 128 k-points, bands at 4 k-points): 43 s on 16 vCPUs (AMD EPYC).", "Our DFT code, r²SCAN single point with band energies (6 atoms, 288 k-points, bands at 4 k-points): 7 s on 4 vCPUs (AMD EPYC).", "Our DFT code, r²SCAN DFPT Γ-point phonons, permittivity and Born charges with their ground state (6 atoms, 240 k-points, further k-points of its own for the field's response): 17 s on 16 vCPUs (AMD EPYC).", "pydefect, finite-size charge corrections, 26 runs: 2 to 4 s each on 4 vCPUs, summing to 66 s.", "Its runs, timed or not, include those on the perfect crystal, and any on an element, but not those behind its hull of competing phases."]}}